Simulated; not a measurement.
{"formula": "BaIn(BO3)F2", "space_group": "P6_3/m", "property": "orbital make-up of the electronic states", "method": {"name": "r²SCAN, with Löwdin's projections of the states", "program": "our DFT code", "known_error": "In our tests on 61 crystals, our DFT code and VASP agreed within 0.05 eV on a centre and 1 point on a share nine times in ten, but another choice of orbitals often changes a share by 10 to 60% of itself, and typically moves a centre by 0.1 eV, or by 0.3 for an early metal's d and 0.7 for a metal's p."}, "notes": ["Our DFT code projects the states on free atoms' orbitals, made orthogonal by Löwdin's method, and our own script averages over energy, so counts and shares are approximate.", "A shell's centre is the mean energy of the middle 80% of its filled states, over all its element's atoms, and its marks are the means around their 10% and 90% points. Its count includes its share of the bonds, so a formally empty shell has one too.", "What a shell has below the lowest energy that is counted, as in the 2s bands of N, O and F, is left out, so its count can be short.", "Energies are from the valence-band top, and states are counted down to −12 eV, or −17 for Ba 5p and In 5s. A shell may have gaps between its marks, so its centre is a mean and needn't be a level. Weight in a distant band can pull a mark far out, and the centre too.", "The shares of the highest filled and the lowest empty state are means over any states that are degenerate with them. Those within 0.3 eV can differ, since a flatter band nearby can outweigh that state.", "The empty d shell of Ba is projected on for the shares, and not for the counts.", "The d shell of Ba is wide enough to take in part of the neighbours' states, so its weight in the filled states can be too high.", "These states are calculated without spin–orbit coupling, which would split Ba 5p and In 5p.", "The remaining notes are on the crystal's structure and ground state.", "The gap in r²SCAN is typically 20 to 30% too narrow, by our tests."], "caution": "Some of these results are doubtful; see the notes after them.", "structure": {"cell": {"a": 5.022, "c": 9.76}, "sites": [["Ba", "2b", 0, 0, 0], ["In", "2c", "1/3", "2/3", 0.25], ["B", "2d", "2/3", "1/3", 0.25], ["O", "6h", 0.3673, 0.0962, 0.25], ["F", "4f", "1/3", "2/3", 0.0336]], "relaxed_in": "r²SCAN", "starting_structure": "a calculated one from the Open Quantum Materials Database"}, "values": {"filled_shells": {"Ba 5p": {"electrons_per_atom": 5.9, "centre_eV": -9.99, "lower_mark_eV": -10.1, "upper_mark_eV": -9.4}, "In 5s": {"electrons_per_atom": 0.5, "centre_eV": -4.9, "lower_mark_eV": -5.7, "upper_mark_eV": -1.8}, "In 5p": {"electrons_per_atom": 0.7, "centre_eV": -3.35, "lower_mark_eV": -6.4, "upper_mark_eV": -0.9}, "B 2p": {"electrons_per_atom": 1.0, "centre_eV": -3.59, "lower_mark_eV": -5.0, "upper_mark_eV": -2.3}, "O 2p": {"electrons_per_atom": 5.0, "centre_eV": -2.04, "lower_mark_eV": -5.1, "upper_mark_eV": -0.3}, "F 2p": {"electrons_per_atom": 5.7, "centre_eV": -2.55, "lower_mark_eV": -3.8, "upper_mark_eV": -1.6}}, "shares_within_0.3_eV_of_the_valence_band_top_percent": {"O 2p": 88, "F 2p": 5, "In 5p": 2, "Ba 5d": 1, "In 5s": 1, "the rest": 3}, "shares_within_0.3_eV_of_the_conduction_band_bottom_percent": {"In 5s": 35, "O 2p": 12, "F 2p": 5, "In 5p": 1, "the rest": 47}, "shares_of_the_highest_filled_state_percent": {"O 2p": 92, "F 2p": 3, "In 5p": 1, "the rest": 4}, "shares_of_the_lowest_empty_state_percent": {"In 5s": 34, "O 2p": 11, "F 2p": 4, "the rest": 52}}, "ground_state": {"method": "r²SCAN", "program": "our DFT code", "energy_above_hull_meV_per_atom": 66, "magnetic_order": "none"}, "notes_on_the_results": {"notes": ["The highest energy at which Ba 5p holds most of the states is −9.87 eV, and the next band begins 3.75 eV above that.", "The rest of the states lies in shells that aren't named, such as most elements' outer s, or in no orbital, as between the atoms. At the conduction-band bottom it is so large that the named shells are a poor description. Most metals' empty p shells aren't projected on, so their neighbours' counts and shares take in part of that weight."]}, "run_times": {"this_property": ["Our DFT code, r²SCAN single point with density of states, 2 runs (16 atoms, 108 k-points, 1,014-point k-mesh for the density of states): 13 to 15 s each on 16 vCPUs (AMD EPYC).", "Of these, the runs added for the analysis of the shells (methods run: r²SCAN) used 4.0 vCPU-minutes.", "Of these, the runs added for the analysis of the band edges (methods run: r²SCAN) used 3.5 vCPU-minutes.", "A calculation may also rest on runs that weren't added for it."]}}